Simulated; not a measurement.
{"formula": "Sc9Mg3O2", "space_group": "P-3m1", "property": "surface energy and work function", "of": {"face": "(1 0 -1 1)", "terminations": ["Sc6O2, with Sc3Mg3 at 2.26 Å beneath it as cut", "Sc3Mg3, with Sc6O2 at 2.26 Å beneath it as cut"]}, "method": {"name": "r²SCAN on a slab", "program": "dft", "known_error": "In our r²SCAN tests on four faces of Fe and Ni, work functions were 0.25 to 1.0 eV too low, and Fe's mean surface energy matched measurement; other magnets' are untested."}, "notes": ["The slab was started in the crystal's magnetic order, and no other was tried at the face.", "The surface stress is rough: in our test on one face of a metal, it went from 0.8 to 1.9 N/m with the mesh and the thickness.", "The slab's two sides differ, so its energy and stress are their means, and any pair of numbers is in the order of the terminations.", "The slab is bare and stoichiometric. A learned potential (PET-OMat) chose its cut and starting positions, from which r²SCAN relaxed it, with its middle held. A reconstruction may have been missed, and no other thickness was tried."], "caution": "The crystal's structure or ground state is in some doubt; see the notes after the results.", "values": {"mean_surface_energy_J_per_m2": 1.17, "work_function_eV": [3.14, 3.16], "mean_tensile_surface_stress_averaged_over_directions_N_per_m": 0.9, "outer_atoms_move_out_from_slab_middle_A": [{"O": 0.02, "Sc": -0.06}, {"Sc": -0.1, "Mg": -0.09}]}, "structure": {"cell": {"a": 6.397, "c": 7.84}, "sites": [["Sc", "3e", 0.5, 0, 0], ["Sc", "6i", 0.1698, 0.8302, 0.3275], ["Mg", "1a", 0, 0, 0], ["Mg", "2d", "1/3", "2/3", 0.6643], ["O", "2d", "1/3", "2/3", 0.1584]], "relaxed_in": "r²SCAN", "starting_structure": "a calculated one from the Alexandria database", "slab": {"atoms": 42, "thickness_A": 13.6, "surface_cell": {"a": 6.4, "b": 10.12, "gamma": 71.6}}}, "ground_state": {"method": "r²SCAN", "program": "dft", "energy_above_hull_meV_per_atom": 36, "magnetic_order": "ferromagnetic", "kind_of_order_is_decided_in_this_method": false}, "notes_on_the_results": {"notes": ["The cut breaks 19.5 Sc–Mg (3.18 to 3.22 Å), 19.5 Sc–Sc (3.14 to 3.30 Å) and 3.3 Sc–O (2.23 to 2.25 Å) bonds per nm², for the two new faces together.", "The remaining notes are on the crystal's structure and ground state.", "The magnetic order is undecided, since the lowest states are too close to rank with confidence. DFT often gives a metal weak moments that the real one lacks, so this one's may not be real."]}, "run_times": {"this_property": ["The learned potential PET-OMat, first guess at the structure, which DFT may not use (14 atoms): 10 s on 4 vCPUs (AMD EPYC).", "The learned potential PET-OMat, screening and relaxations of candidate slabs, 3 runs (at most 96 atoms): from 60 s (1 face) to 3.5 min (13 faces) on 16 vCPUs (AMD EPYC), summing to 6.0 min.", "r²SCAN relaxation in a fixed cell, 4 runs (spin-polarised, cell with vacuum): from 63 s (28 atoms, 36 k-points, 4 steps) to 6.9 min (56 atoms, 18 k-points, 6 steps) on 16 vCPUs (AMD EPYC), summing to 17 min.", "r²SCAN single point, 9 runs (spin-polarised): from 74 s (28 atoms, 81 k-points, cell with vacuum) to 5.4 min (42 atoms, 81 k-points, cell with vacuum) on 16 vCPUs, summing to 33 min.", "r²SCAN single point, 2 runs (14 atoms, 9×9×9 k-mesh, spin-polarised): 93 s to 1.8 min each on 4 vCPUs.", "r²SCAN single point (14 atoms, 1,215 k-points, spin-polarised): 11 s on one H100 GPU.", "Together these used 15 vCPU-hours and 11 s of an H100.", "These runs were for 4 cuts of its faces together."]}}